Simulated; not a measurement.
{"formula": "Li6V2OF11", "space_group": "P1", "property": "magnetic ordering temperature, exchange couplings and magnons", "method": {"name": "r²SCAN+U (U = 1 eV on V) fit to collinear orders' energies, with a classical Monte Carlo", "program": "The DFT code and UppASD 6.0.2", "known_error": "On oxides and fluorides with a U it was mostly too low, and came within a quarter of the measured ordering temperature for 7 of 9 in our first test but only 1 of 11 in a second, where it gave 0.1 to 2 times the measured one, and it was far too high for a ferromagnetic iodide."}, "notes": ["These values belong to the calculated collinear order, which may well not be the real one, and another order would have others.", "The couplings are from the energies of collinear orders, with the relaxed crystal held. 15 runs were made, in cells of up to 40 atoms. The k-meshes have 24 to 60 points.", "The Curie–Weiss temperature is much rougher than an ordering temperature, and can have the wrong sign where couplings compete.", "A coupling's neighbours are the number of such pairs that an atom of its first site has, on average.", "With a U the couplings and magnons may still be too strong. Classical spins order too low, which can hide that in the temperature.", "An element's sites are numbered as they come in the structure.", "The remaining notes are on the crystal's structure and ground state.", "In our tests on five chlorides and bromides, the gap in r²SCAN with a U was up to 1.5 eV too narrow. We have tested no fluoride, whose gap may be several eV too narrow.", "r²SCAN+U can choose the wrong magnetic order, or give one to a crystal that really has none."], "caution": "The crystal's structure or ground state is in some doubt; see the notes after the results.", "values": {"curie_temperature_K": null, "mean_field_temperature_K": null, "curie_weiss_temperature_K": 134, "model_keeps_the_order": true, "magnon_bandwidth_meV": null, "mean_spins_with_what_they_induce_μB": {"V1": 1.0, "V2": 2.0}, "chief_couplings": [{"pair": "V1–V2", "distance_Å": 3.41, "neighbours": 1, "J_meV": 43.1}, {"pair": "V1–V1", "distance_Å": 4.99, "neighbours": 2, "J_meV": 0.07}]}, "structure": {"cell": {"a": 4.989, "b": 5.367, "c": 8.615, "alpha": 74.13, "beta": 89.45, "gamma": 62.81}, "sites": [["Li", "1a", 0, 0, 0], ["Li", "1a", 0.0826, 0.8461, 0.3588], ["Li", "1a", 0.3006, 0.4491, 0.7686], ["Li", "1a", 0.6055, 0.8412, 0.8812], ["Li", "1a", 0.766, 0.4642, 0.2809], ["Li", "1a", 0.8575, 0.3017, 0.6416], ["V", "1a", 0.315, 0.3626, 0.1315], ["V", "1a", 0.5492, 0.9249, 0.5254], ["O", "1a", 0.2848, 0.1593, 0.3116], ["F", "1a", 0.2737, 0.1651, 0.987], ["F", "1a", 0.2869, 0.1347, 0.6566], ["F", "1a", 0.3389, 0.6389, 0.9321], ["F", "1a", 0.3397, 0.6455, 0.2242], ["F", "1a", 0.3708, 0.668, 0.5599], ["F", "1a", 0.7261, 0.1471, 0.8196], ["F", "1a", 0.7554, 0.1632, 0.1605], ["F", "1a", 0.776, 0.14, 0.4771], ["F", "1a", 0.8336, 0.6581, 0.4179], ["F", "1a", 0.8381, 0.6463, 0.7231], ["F", "1a", 0.8869, 0.6337, 0.0802]], "relaxed_in": "r²SCAN+U (U = 1 eV on V)", "starting_structure": "a calculated one from the Materials Project"}, "ground_state": {"method": "r²SCAN+U", "program": "dft", "energy_above_hull_meV_per_atom": 11, "magnetic_order": "ferromagnetic", "kind_of_order_is_decided_in_this_method": false}, "notes_on_the_results": {"notes": ["They are fitted to E = −Σ J e·e over pairs of unit vectors, so a positive J favours parallel spins. There are 8 couplings, out to 5.7 Å, which take in those of longer bonds. Of the couplings, 6 are too small to tell from none, and taken as none. The fit has no separate term for 3 bonds within that reach, the shortest at 5.48 Å, so their couplings are either missing or taken in by others. The fit misses the energies by 0.04 meV per spin, where those energies span 43 meV per spin.", "All of one atom's couplings add up to: V1 +43.3, V2 +43.1 meV.", "In the model this order is stable against every small turn, so no spiral, canting or other order lies lower.", "In a classical Monte Carlo (UppASD) it is disordered even at a twenty-fifth of the 167 K of mean field, so no ordering temperature or magnons are given. Its couplings of over a twentieth of the strongest join the spins only into small groups.", "With the same couplings, quantum spins that all had one S would have mean-field and Curie–Weiss temperatures (S + 1)/S times as large as these classical ones. But the model's moments differ in size, and if the real spins do too, no such factor holds.", "The remaining notes are on the crystal's structure and ground state.", "The magnetic order is undecided, since the lowest states are too close to rank with confidence."]}, "run_times": {"this_property": ["r²SCAN+U single point, 15 runs (spin-polarised): from 11 s (20 atoms, 60 k-points) to 78 s (40 atoms, 32 k-points) on 16 vCPUs, summing to 9.4 min.", "UppASD, classical Heisenberg Monte Carlo temperature scan with the model's ground state and spin waves (2 spins and 2 couplings per cell, supercells of some thousands of spins): 7 s on 16 vCPUs (AMD EPYC).", "Together these used 2.5 vCPU-hours."]}}